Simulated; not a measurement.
{"formula": "La4SiSbSe2", "space_group": "P2/m", "property": "optical response and colour of a metal", "method": {"name": "r²SCAN+rVV10", "program": "dft", "known_error": "In our tests on 21 metals, its reflectance near 633 nm missed the measured one by 4 percentage points in the median, but by 19 to 28 in copper, TiN and AuAl₂, and in an earlier test by 38 in VN."}, "notes": ["The spectrum is that of independent particles, without local fields or spin–orbit coupling. The free electrons' damping isn't calculated, but taken as 0.1 eV. The transitions between bands are smeared by 0.1 eV, and their lifetimes, which would smooth peaks and dips, are left out.", "A reflectance is a flat surface's at normal incidence, and the colour is that of its mirror reflection in daylight. They and ε are means over polarisations. The film is free-standing and has that mean ε, and the sunlight is AM1.5G. The sphere is far smaller than the wavelength, and a value for a range is a mean over photon energy. The dip is the lowest clear local minimum from 390 to 750 nm, and its place is only rough.", "r²SCAN+rVV10 misplaces the f levels of La, so the transitions from or to them are unreliable.", "The lowest plasmon is taken as the first energy at which ε₁ rises through zero with an ε₂ under 2, or under 5 if that zero is sharp. The strongest peak of energy loss can lie far higher."], "values": {"unscreened_plasma_energy_of_free_electrons_eV": 3.16, "least_unscreened_plasma_energy_over_polarisations_eV": 3.1, "polarisation_of_plasmon_and_onset": "none, as they are those of the mean ε", "lowest_plasmon_eV": 0.84, "interband_onset_eV": null, "width_of_clear_window_above_plasmon_eV": 0.0, "reflectance_percent": {"450 nm": 33, "550 nm": 30, "633 nm": 29, "650 nm": 29}, "permittivity_at_633_nm": {"ε1": 6.0, "ε2": 6.5}, "dip_in_reflectance": {"wavelength_nm": 620, "reflectance_percent": 29}, "interband_ε2": {"0.5 eV": 1.3, "0.75 eV": 0.92, "1 eV": 3.4, "1.25 eV": 7.0, "1.5 eV": 8.3, "2 eV": 6.3, "3 eV": 7.8, "5 eV": 7.9}, "colour_CIELAB": {"L*": 62, "a*": -1, "b*": -4, "C*": 4}, "sunlight_absorbed_by_an_opaque_piece_percent": 66, "daylight_through_a_10_nm_film_percent": 50, "width_of_hyperbolic_range_eV": 0.0, "absorption_of_a_small_sphere_in_water_um2_per_um3": {"400 to 700 nm": 13, "700 to 1350 nm": 6.9}, "mean_interband_ε2_from_800_to_2500_nm": 4.2}, "structure": {"cell": {"a": 7.61, "b": 4.427, "c": 7.702, "beta": 109.49}, "sites": [["La", "2m", 0.2503, 0, 0.7608], ["La", "2n", 0.2442, 0.5, 0.2387], ["Si", "1a", 0, 0, 0], ["Sb", "1f", 0, 0.5, 0.5], ["Se", "1e", 0.5, 0.5, 0], ["Se", "1g", 0.5, 0, 0.5]], "relaxed_in": "r²SCAN+rVV10", "starting_structure": "a calculated one from the Alexandria database"}, "ground_state": {"method": "r²SCAN+rVV10", "program": "dft", "energy_above_hull_meV_per_atom": 32, "magnetic_order": "none"}, "notes_on_the_results": {"notes": ["The free electrons' plasma energy is 3.16 eV (3.2 along b, 3.2 nearly perpendicular to the bc plane and 3.1 at 3° from c). With the transitions between bands, the lowest plasmon lies at 0.84 eV, where the mean ε₁ rises through zero and ε₂, with the free electrons' part, is 3.1. With such a loss a zero counts only if its width is under a fifth of its energy, and this one's width is 0.14 eV, which depends on the assumed damping.", "Up to 8 eV, the mean ε₂ of the transitions between bands has 5 peaks, of which the lowest in energy and the most prominent are 8.3 at 1.5 eV, 8.3 at 2.7 eV, 8.3 at 4.1 eV and 7.7 at 6.4 eV. It is already over 1 at 0.3 eV, the lowest energy that is looked at, so no onset is given. But it falls under 1 higher up. Counting only energies below 5 eV, it stays there longest from 0.54 eV, and that stretch ends at 0.77 eV. It is over 1 at the plasmon, so no clear window, in which it would stay under 1, opens there.", "At 633 nm, depending on the polarisation, the reflectance runs from 27 to 31%, a contrast of 3 points by the unrounded values.", "Between 0.5 and 5 eV, a small sphere of it in water absorbs with its most prominent peak at 0.77 eV, where its cross-section for each volume is 23 μm² per μm³ and ε is −4.7 + 2.7i for the polarisation that absorbs most. By 5 eV that cross-section has risen further, to 42. The sphere's plasmon needs ε₁ near −3.5 and a small ε₂.", "From 6.29 eV to 6.61 eV, ε₁ is negative for one polarisation and positive for another, and that is the widest of several such stretches. But to count as hyperbolic it has to be larger in size than ε₂ in both, and no such range is 0.05 eV wide. Within that stretch it comes nearest at 6.49 eV, where ε is −0.88 + 8.2i along c and 0.83 + 7.3i perpendicular to the bc plane."]}, "run_times": {"this_property": ["r²SCAN+rVV10 single point with independent-particle optics (8 atoms, 250 k-points, 164 bands, k·p interpolation between the k-points): 59 s on 16 vCPUs (AMD EPYC)."]}}